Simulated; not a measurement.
{"formula": "CuAsO2", "space_group": "P-1", "property": "relaxed structure and formation energy", "method": {"name": "r²SCAN+rVV10", "program": "dft", "known_error": "On layered crystals in our tests, it missed measured formation enthalpies by 0.08 eV per atom and volumes by 1.9% on average. Its competing phases and elements may have used any of our builds. Put on one zero, their energies agreed within 0.13 meV per atom in nine of ten, but about one magnetic run in fifty ended in another state."}, "notes": ["The hull is built from a list of measured and predicted phases of these elements, in the same method. Most of those were relaxed by a learned potential and then loosely by DFT, which in a few left the potential's cell as it was.", "In our tests the cohesive energies of 22 transition metals missed by 0.4 eV per atom on average, and a compound carries its elements' errors in proportion.", "A label such as O1 counts that element's sites, in the structure's order.", "The formation energy is relative to fcc Cu, grey As and O₂ molecules.", "r²SCAN binds monovalent Cu in oxides too weakly against divalent Cu and the metal, by about 0.1 eV for each Cu atom in our test against measurement. So it makes Cu₂O unstable against CuO and Cu, though the real one is stable.", "r²SCAN+rVV10 puts Cu's and Ag's filled d levels too high, so such a compound's gap is typically 0.8 to 1.5 eV too narrow, and can close."], "structure": {"cell": {"a": 4.616, "b": 5.132, "c": 5.552, "alpha": 61.77, "beta": 71.4, "gamma": 75.54}, "sites": [["Cu", "2i", 0.0626, 0.2171, 0.0415], ["As", "2i", 0.3737, 0.3203, 0.4176], ["O", "2i", 0.2634, 0.895, 0.6514], ["O", "2i", 0.3969, 0.3174, 0.7387]], "relaxed_in": "r²SCAN+rVV10", "before_relaxation": {"source": "a calculated one from the Alexandria database", "space_group": "P-1", "cell": {"a": 4.99, "b": 5.264, "c": 5.543, "alpha": 67.43, "beta": 70.49, "gamma": 83.85}, "sites": [["Cu", "2i", 0.0442, 0.2293, 0.0409], ["As", "2i", 0.3988, 0.2939, 0.4127], ["O", "2i", 0.263, 0.8895, 0.6377], ["O", "2i", 0.3661, 0.3388, 0.7344]]}}, "values": {"formation_energy_eV_per_atom": -0.897, "energy_above_hull_meV_per_atom": 117, "cohesive_energy_eV_per_atom": 4.12, "band_gap_eV": 1.34, "gap_is_direct": false, "least_direct_gap_eV": 1.41, "density_g_per_cm3": 5.19, "volume_Å3_per_atom": 13.63, "magnetic_order": "none", "dimensions_of_bonding": 2, "is_polar": false, "nearest_neighbours_Å": {"As–O": 1.8, "Cu–O": 1.84}, "neighbours": {"Cu": "2 O at 1.84 Å (178° apart) and 2 Cu at 2.65 and 2.70 Å", "As": "4 O (2 at 1.80 to 1.81 and 2 at 2.04 to 2.05 Å, the nearest two 99° apart)", "O1": "2 As at 1.80 and 2.04 Å and 1 Cu at 1.84 Å", "O2": "2 As at 1.81 and 2.05 Å and 1 Cu at 1.84 Å"}, "lowest_mixture_of_other_formulas": [{"formula": "CuAs2O4", "space_group": "P4_2/mbc", "share_of_atoms": 0.875, "formation_energy_eV_per_atom": -1.16, "structure_is_from": "the Materials Project"}, {"formula": "Cu", "share_of_atoms": 0.125}], "energy_above_that_mixture_meV_per_atom": 117}, "notes_on_the_results": {"notes": ["DFT reaches this structure both by itself and after a learned potential has taken the relaxation's first steps. No distortion of lower symmetry was looked for, except any that an order of spins or orbitals brings, so the crystal may be unstable against one.", "Through its 4 O, As shares edges with 2 As. That count leaves out Cu.", "The strongest bonds, judged by their lengths, form layers, and the shortest contact between those is O–O at 3.08 Å. The longer bonds between the layers, of which the shortest is Cu–As at 3.17 Å, would make it count as three-dimensional if all were about 0.1 Å shorter, so calling it layered says little about how firmly the layers hold.", "Another structure of this formula, one built by analogy in space group P2_1/m, lies 43 meV per atom above the crystal.", "No moments survive from a start with parallel spins.", "The band gap is indirect, from Γ to the zone-boundary point k = (0.5, 0, 0.5). The least direct gap lies at the zone-boundary point k = (0.5, 0, 0.5). Here k is in the reciprocal axes of the conventional cell."]}, "run_times": {"relaxation_and_ground_state": ["The learned potential PET-MAD, first guess at the structure, which DFT may not use (8 atoms): 13 s on 4 vCPUs (AMD EPYC).", "r²SCAN+rVV10 single point, 2 runs (8 atoms, 80 k-points, spin-polarised): 14 s each on 4 vCPUs (AMD EPYC).", "r²SCAN+rVV10 relaxation, 4 runs (8 atoms): from 6 s (80 k-points, 2 steps) to 21 s (80 k-points, 16 steps) on 16 vCPUs (AMD EPYC), summing to 52 s.", "r²SCAN+rVV10 relaxation (8 atoms, 48 k-points, 8 steps): 16 s on 4 vCPUs (AMD EPYC).", "r²SCAN+rVV10 single point with band energies (8 atoms, 80 k-points, bands at 301 k-points): 8 s on 16 vCPUs (AMD EPYC).", "r²SCAN+rVV10 single point with band energies (8 atoms, 80 k-points, bands at 31 k-points): 7 s on 4 vCPUs (AMD EPYC).", "Together these used 20 vCPU-minutes."]}}